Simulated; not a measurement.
{"material": "amorphous Hf₆₅Ta₃₅ oxide", "family": "amorphous high-κ oxides", "design": {"base": "Ta", "second": "Hf", "second_percent": 65, "third": null, "third_percent": 0, "fourth": null, "fourth_percent": 0, "nitrogen": 0}, "nominal_atomic_percent": {"Hf": 20.47, "O": 68.5, "Ta": 11.02}, "method": "One cell of this glass, which learned potentials quenched from the melt and DFT then relaxed. One cell's values scatter about the glass's. Springs kept the hot anions from pairing. So fast a quench leaves more disorder than a real glass has, and the composition may really crystallise or unmix. VASP then calculated the cells in r²SCAN+rVV10 at one k-point, without spin. A cell counts as relaxed if no force is over 0.15 eV/Å. A learned potential proposes how the ions follow a strain or a field, and directions in which it slides are pinned. That can leave one cell's modulus a fifth too high. The moduli are Voigt's averages, an upper bound. Neighbours are counted within 1.32 times the cation's usual distance to its three nearest anions, and their means are over the cations. The mean bond length averages each kind of bond's median. The formation energy is from the elements' crystals and molecules, whose runs had their own cutoff and k-meshes, with no correction. The electrons' responses are plain r²SCAN's. The spectrum is of independent electrons on a finer mesh, with the empty bands raised by HSE06's shift. Tauc's line is fitted where α is 30,000 to 200,000 per cm, and no gap is given where it ends well below the cells' lowest transitions. The index is at 633 nm, from ε∞ in a finite field, with that spectrum's dispersion.", "check_against_measurements": {"summary": "Against measurements on dense films and bulk glasses of oxides and oxynitrides, this method's mean error, and its root-mean-square error in a change, were: density 1% low and 5% (45 cases); Young's modulus 18% low and 21% (29 cases); index 1% high and 3% (34 cases); dielectric constant κ 3% low and 37% (76 cases); Tauc gap 13% low and 23% (31 cases, and 1 with no value). Over amorphous materials of all sorts, they were 1% high and 2% for 50 bond lengths, and 1% high and 13% for 53 coordination numbers. No formation energy or thermal conductivity was compared.", "properties": {"density": {"bar": "met", "least_change_taken_as_resolved": "12%"}, "Young's modulus": {"bar": "missed, with an error in a change of 21% (23% among films), against a bar of 11% and 64% for predicting no change", "least_change_taken_as_resolved": "26%"}, "refractive index": {"bar": "missed, with an error in a change of 4.1% among films, against a bar of 3.5% and 19% for predicting no change", "least_change_taken_as_resolved": "7%"}, "dielectric constant κ": {"bar": "missed, with an error in a change of 37% (45% among films), against a bar of 15% and 90% for predicting no change", "least_change_taken_as_resolved": "57%"}, "Tauc gap": {"bar": "missed, with an error in a change of 23%, against a bar of 9% and 39% for predicting no change", "least_change_taken_as_resolved": "26%"}, "mean bond length": {"bar": "missed, with an error in a change of 2.7% among films, against a bar of 2% and 22% for predicting no change", "least_change_taken_as_resolved": "4%"}, "mean coordination number": {"bar": "missed, with an error in a change of 13% (15% among films), against a bar of 10% and 69% for predicting no change", "least_change_taken_as_resolved": "17%"}}}, "atoms_in_the_cell": {"Hf": 20, "O": 70, "Ta": 12}, "density_g_per_cm3": 8.905, "youngs_modulus_gpa": 138.034, "mean_coordination": 6.25, "mean_bond_length_angstrom": 2.067, "formation_energy_ev_per_atom": -3.439, "bulk_modulus_gpa": 114.435, "shear_modulus_gpa": 53.132, "failures": [], "structure_from_the_learned_potential": {"cubic_cell_side_angstrom": 10.903, "positions_angstrom": {"Hf": [[8.694, 3.679, 1.882], [10.589, 2.641, 9.933], [0.186, 8.226, 1.107], [3.518, 9.434, 6.945], [2.568, 3.679, 9.56], [5.901, 5.189, 4.633], [2.857, 6.786, 3.282], [0.466, 6.859, 5.601], [5.247, 0.991, 1.337], [8.842, 8.756, 9.486], [1.734, 1.498, 1.665], [9.848, 5.458, 8.222], [3.292, 0.476, 9.459], [5.265, 3.393, 7.593], [4.204, 1.85, 4.445], [6.446, 10.81, 8.825], [1.035, 8.304, 8.725], [3.405, 6.175, 6.886], [8.877, 3.579, 4.989], [6.332, 6.859, 8.233]], "O": [[6.648, 2.207, 8.786], [7.194, 0.457, 1.676], [4.075, 9.363, 9.915], [1.59, 1.848, 9.49], [7.085, 3.966, 5.722], [10.758, 2.861, 5.636], [10.459, 7.562, 10.032], [3.769, 5.832, 4.88], [3.121, 10.271, 5.229], [6.361, 4.759, 8.992], [4.635, 7.811, 7.27], [7.859, 0.086, 7.468], [1.108, 6.524, 1.694], [6.896, 9.515, 3.646], [6.594, 7.916, 1.264], [6.853, 8.813, 8.925], [6.821, 7.09, 3.819], [1.525, 8.092, 4.24], [2.278, 0.768, 3.483], [8.925, 3.86, 9.213], [8.318, 6.714, 8.81], [9.237, 7.104, 1.889], [8.284, 2.314, 3.247], [9.66, 7.53, 4.768], [5.488, 5.635, 2.321], [0.203, 10.61, 5.51], [9.606, 5.094, 6.304], [1.683, 8.645, 10.729], [8.128, 10.759, 10.09], [2.888, 4.936, 2.328], [2.112, 10.058, 8.276], [4.263, 8.107, 4.008], [3.915, 4.464, 10.863], [1.626, 3.34, 0.669], [5.137, 6.87, 9.862], [6.061, 3.009, 0.818], [1.364, 3.066, 3.165], [5.332, 0.585, 10.355], [8.641, 1.531, 5.485], [10.099, 1.535, 8.203], [2.709, 2.736, 5.554], [4.657, 10.173, 2.146], [10.096, 4.251, 3.241], [0.573, 4.305, 9.07], [2.05, 7.885, 6.699], [9.519, 9.412, 0.51], [7.268, 7.67, 6.465], [3.783, 7.629, 1.551], [0.843, 9.731, 2.398], [4.671, 10.806, 7.82], [5.107, 2.115, 6.168], [3.988, 2.341, 8.915], [8.612, 2.297, 0.236], [1.529, 5.226, 6.384], [1.134, 5.547, 4.01], [3.516, 4.504, 7.966], [7.714, 4.872, 3.318], [3.866, 2.29, 2.175], [2.535, 6.91, 9.051], [7.684, 5.024, 0.629], [5.435, 5.471, 6.734], [10.773, 7.098, 7.527], [10.316, 4.229, 0.759], [4.967, 3.645, 3.821], [8.542, 10.064, 5.283], [5.916, 1.008, 3.774], [9.283, 10.843, 2.79], [10.767, 1.191, 0.722], [3.031, 0.591, 0.535], [10.064, 9.603, 8.134]], "Ta": [[7.545, 6.436, 1.958], [9.579, 0.336, 6.891], [1.443, 10.098, 4.22], [7.982, 8.278, 4.94], [8.951, 0.315, 0.908], [7.207, 3.485, 10.036], [3.62, 7.731, 10.499], [1.312, 3.762, 5.057], [0.805, 4.625, 2.054], [4.525, 4.148, 1.7], [7.801, 0.497, 3.894], [5.412, 8.623, 2.67]]}}, "structure_relaxed_by_dft": {"cubic_cell_side_angstrom": 10.856, "positions_angstrom": {"Hf": [[8.633, 3.667, 1.884], [10.575, 2.654, 9.92], [0.196, 8.187, 1.086], [3.518, 9.399, 6.887], [2.594, 3.673, 9.501], [5.845, 5.177, 4.617], [2.847, 6.727, 3.259], [0.456, 6.84, 5.558], [5.209, 0.979, 1.35], [8.805, 8.707, 9.452], [1.727, 1.478, 1.65], [9.84, 5.451, 8.216], [3.297, 0.496, 9.402], [5.299, 3.379, 7.506], [4.156, 1.803, 4.419], [6.419, 10.747, 8.783], [1.02, 8.309, 8.651], [3.378, 6.153, 6.875], [8.806, 3.569, 4.995], [6.316, 6.825, 8.207]], "O": [[6.654, 2.184, 8.707], [7.162, 0.427, 1.673], [4.082, 9.332, 9.872], [1.605, 1.843, 9.43], [7.004, 3.922, 5.75], [10.686, 2.812, 5.627], [10.428, 7.505, 9.985], [3.727, 5.766, 4.863], [3.142, 10.246, 5.163], [6.339, 4.736, 8.945], [4.624, 7.788, 7.241], [7.852, 0.041, 7.44], [1.12, 6.496, 1.679], [6.843, 9.48, 3.658], [6.567, 7.9, 1.251], [6.82, 8.76, 8.9], [6.789, 7.066, 3.809], [1.526, 8.056, 4.188], [2.261, 0.792, 3.475], [8.899, 3.855, 9.186], [8.293, 6.682, 8.798], [9.213, 7.054, 1.865], [8.226, 2.315, 3.25], [9.62, 7.491, 4.703], [5.428, 5.646, 2.36], [0.218, 10.556, 5.502], [9.554, 5.062, 6.293], [1.68, 8.625, 10.649], [8.106, 10.705, 10.035], [2.858, 4.881, 2.325], [2.123, 10.034, 8.219], [4.248, 8.037, 4.023], [3.895, 4.472, 10.828], [1.586, 3.315, 0.64], [5.116, 6.833, 9.827], [6.033, 2.995, 0.834], [1.333, 3.042, 3.151], [5.342, 0.589, 10.318], [8.564, 1.533, 5.483], [10.049, 1.548, 8.195], [2.685, 2.717, 5.538], [4.594, 10.128, 2.172], [10.038, 4.237, 3.237], [0.598, 4.312, 9.04], [2.033, 7.879, 6.652], [9.465, 9.34, 0.524], [7.26, 7.638, 6.462], [3.757, 7.599, 1.548], [0.873, 9.732, 2.343], [4.659, 10.762, 7.774], [5.061, 2.054, 6.134], [4.025, 2.345, 8.887], [8.555, 2.281, 0.247], [1.499, 5.215, 6.377], [1.121, 5.52, 3.994], [3.52, 4.461, 7.893], [7.668, 4.85, 3.334], [3.813, 2.287, 2.16], [2.525, 6.869, 8.98], [7.623, 5.009, 0.634], [5.409, 5.474, 6.701], [10.705, 7.097, 7.467], [10.243, 4.202, 0.743], [4.952, 3.614, 3.798], [8.528, 10.031, 5.254], [5.868, 1.015, 3.713], [9.267, 10.802, 2.792], [10.725, 1.181, 0.7], [3.047, 0.59, 0.53], [10.067, 9.574, 8.13]], "Ta": [[7.505, 6.418, 1.957], [9.562, 0.361, 6.859], [1.446, 10.057, 4.183], [7.95, 8.253, 4.923], [8.912, 0.305, 0.893], [7.181, 3.449, 9.985], [3.594, 7.7, 10.441], [1.284, 3.74, 5.054], [0.782, 4.596, 2.048], [4.514, 4.118, 1.713], [7.767, 0.494, 3.872], [5.369, 8.575, 2.668]]}}, "run_times": ["melt and quench on the learned potential PET-MAD-S 1.6 (with VASP's single points, to correct its pressure), 4 runs (98 to 102 atoms): 7,473 to 9,599 s each on 4 vCPUs (AMD EPYC).", "r²SCAN+rVV10 relaxation in VASP, 6 runs (98 to 102 atoms): 290 to 548 s each on 16 vCPUs (AMD EPYC, Intel Xeon).", "r²SCAN response to a field in VASP, 4 runs (98 to 102 atoms): 936 to 1,709 s each on 16 vCPUs (AMD EPYC, Intel Xeon).", "r²SCAN+rVV10 force constants in VASP, 4 runs (98 to 102 atoms): 491 to 828 s each on 16 vCPUs (AMD EPYC, Intel Xeon).", "r²SCAN+rVV10 elastic constants in VASP, 6 runs (98 to 102 atoms): 798 to 1,495 s each on 16 vCPUs (AMD EPYC).", "HSE06 levels in VASP, 4 runs (98 to 102 atoms): 180 to 216 s each on 16 vCPUs (AMD EPYC, Intel Xeon).", "r²SCAN optical spectrum in VASP, 4 runs (98 to 102 atoms): 458 to 877 s each on 16 vCPUs (AMD EPYC, Intel Xeon).", "melt and quench on the learned potential PET-MAD-S 1.6, 2 runs (102 atoms): 5,418 to 5,987 s each on 4 vCPUs (Intel Xeon)."]}